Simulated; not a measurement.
{"material": "amorphous SiO₂/largely crystalline HfO₂ with an oxide layer of 75% Nb and 25% Be", "family": "dipole layers between amorphous silica and largely crystalline hafnia", "design": {"dopant": "Nb", "codopant": "Be", "share": 25}, "added_cations_1e14_per_cm2": {"Be": 1.81, "Nb": 5.44}, "method": "Learned potentials made this structure. NEP89 quenched the two films, and PET-MAD relaxed them, and then, with every mass set to 25 u, melted the middle of the stack at 5000 K, held it at 3200 K for 4.5 ps, cooled it to 1400 K in 9 ps and then to 100 K, and relaxed it. r²SCAN at 500 eV (PAW, Γ point, dipole correction) then relaxed it for up to 12 steps, towards 0.12 eV/Å. Atoms tagged 0 stayed where the potentials put them, and those tagged 2 moved as one body. The undoped stacks' and crystalline oxides' values were calculated beforehand in the DFT code, with the same PAW files. A threshold shift is the vacuum step of a blank, which is the same stack with a layer of HfO₂, less this stack's.", "check_against_measurements": "This method missed its check: for six elements, differences between mean shifts were 0.32 V off, where 0.25 was allowed and predicting no change gives 0.44. That supports a large change's direction, and not its size. The other quantities are unchecked. No measured shift was compared for Be. No measured shift was compared for Nb.", "limits": "There is no silicon channel, gate metal or fixed charge, and the layer was put at the interface by hand. The potentials have no explicit long-range electrostatics. PET-MAD's energies favour large dipoles more than r²SCAN's do, so it probably exaggerates differences between layers. The slab's free faces can set its gap. The melt's height is fixed by an assumed volume for each oxide, which the added thickness mostly repeats.", "note": "This is one small glass. Its step scatters from glass to glass by 0.6 to 1.2 V, depending on the layer, so only the mean of many is a prediction. A state's shares are as the DFT code divides it among the atoms, and another division would give other shares.", "zero_of_the_shifts": "The blank only adds HfO₂ to HfO₂, which should shift nothing, yet its vacuum step lies 0.26 ± 0.05 V from that of the stack with no layer, for an unknown cause. So the zero of these shifts is unsure by about that much, and those from the blank were mostly more negative than the measured ones. This layer's mean shift is negative from the blank and positive from the stack with no layer, so the calculation doesn't show which way it moves a threshold.", "threshold_shift_of_all_cells_V": {"mean": -0.161, "standard_error": 0.064, "cells": 128, "mean_from_the_stack_with_no_layer": 0.104}, "r2SCAN": {"vacuum_step_hafnia_less_silica_eV": -0.697, "slab_gap_eV": 3.256, "highest_filled_state_shares": {"O": 0.94, "Si": 0.0, "Hf": 0.06, "Nb": 0.0, "Be": 0.0}, "lowest_empty_state_shares": {"O": 0.31, "Si": 0.0, "Hf": 0.04, "Nb": 0.65, "Be": 0.0}, "threshold_shift_V": -0.037, "largest_force_left_eV_per_angstrom": 0.216, "dopants": {"Be": {"effective_coordination_number": 2.94, "oxygen_bond_angstrom": 1.528, "share_of_its_oxygens_on_Si": 0.5, "share_of_its_oxygens_on_Hf": 0.33}, "Nb": {"effective_coordination_number": 4.56, "oxygen_bond_angstrom": 1.915, "share_of_its_oxygens_on_Si": 0.08, "share_of_its_oxygens_on_Hf": 0.67}}, "Si_O_Si_bridges": 46, "oxygens_on_one_Si": 4, "O_O_bonds": 0}, "structure_from_the_learned_potentials": {"cell_angstrom": [10.5, 10.5, 29.0], "elements": "O O Si O O O O O O O Si O O O Si Si O O Si Si O O Si Si O O Si O Si Si O Si Si Si Si Si O Si Si O Si O Si O O O O O Si O O O O O O Si O O O O O O O Si O O Si O O O O O O Hf Hf Hf O O O Hf O O O O O Hf O O O Hf Hf Hf O O O Hf O O O O O Hf O O O O O O O Hf O O O O Hf O Hf O O Hf Hf O O O Hf O O O O O Hf O Hf Hf Hf Hf O Hf O O O Hf O Hf O O Nb O O Be O Nb Nb O O O Nb O O Nb Nb O O O Be O O O O", "tags": "1010001011010010111101101000001110001111111110101111000010000010000101112211222121112211111212222121121221212212111112122111222222211112111222211111111111111111111111111", "positions_angstrom": [[8.416, 8.826, 9.873], [10.096, 2.97, 5.969], [0.981, 9.855, 11.146], [10.276, 7.886, 8.092], [8.275, 9.634, 7.449], [0.673, 5.413, 7.21], [8.251, 4.729, 10.334], [6.567, 9.819, 5.304], [1.038, 6.249, 9.648], [0.834, 0.85, 11.791], [7.968, 6.648, 6.318], [5.882, 6.334, 12.949], [10.433, 0.871, 7.513], [6.603, 4.826, 8.31], [6.231, 7.36, 11.808], [10.237, 1.318, 5.959], [1.195, 5.332, 14.802], [5.126, 0.121, 16.906], [7.794, 1.586, 11.663], [1.997, 5.545, 10.749], [8.426, 7.992, 5.462], [3.93, 2.272, 11.099], [5.118, 3.122, 11.845], [3.906, 7.888, 7.868], [3.176, 6.622, 11.071], [9.047, 0.356, 5.334], [1.273, 0.52, 8.344], [5.052, 3.951, 6.488], [8.095, 9.594, 5.836], [8.754, 8.41, 8.4], [5.68, 4.161, 10.74], [3.608, 8.186, 10.904], [3.199, 2.699, 9.692], [2.573, 0.771, 5.804], [4.541, 2.48, 6.939], [5.128, 10.182, 5.969], [2.402, 9.148, 11.464], [0.147, 2.24, 12.15], [8.605, 9.083, 11.44], [7.67, 8.039, 12.211], [6.714, 5.106, 9.919], [5.011, 8.449, 11.668], [0.509, 4.659, 13.482], [2.636, 4.206, 10.036], [1.146, 5.338, 12.136], [2.347, 10.496, 7.24], [6.393, 2.137, 12.21], [4.578, 6.407, 7.719], [9.141, 3.455, 9.89], [10.441, 3.187, 10.84], [6.405, 6.626, 10.355], [8.194, 2.139, 10.189], [7.896, 7.128, 7.887], [5.435, 1.147, 6.651], [3.135, 2.264, 6.143], [9.962, 4.317, 6.931], [7.948, 0.019, 11.76], [4.354, 2.448, 8.546], [2.32, 7.533, 7.629], [6.473, 6.124, 5.961], [8.878, 5.3, 6.208], [1.109, 0.936, 5.124], [3.942, 8.521, 9.348], [0.96, 6.769, 8.104], [9.624, 3.639, 8.378], [4.681, 8.892, 6.854], [5.628, 5.337, 7.111], [1.948, 1.788, 9.164], [3.78, 10.468, 5.045], [10.206, 9.012, 11.703], [5.107, 8.438, 18.039], [0.875, 9.989, 9.525], [5.803, 5.644, 21.944], [7.058, 2.142, 23.526], [6.256, 5.389, 19.813], [6.009, 2.11, 19.788], [8.526, 5.647, 22.131], [5.804, 2.143, 21.944], [5.766, 0.394, 23.901], [3.453, 7.277, 18.625], [5.764, 7.399, 23.9], [1.896, 0.656, 19.594], [1.5, 0.721, 16.465], [0.426, 7.955, 15.857], [0.511, 3.895, 23.892], [9.642, 7.395, 22.419], [2.428, 9.079, 18.305], [7.749, 7.58, 16.5], [7.682, 5.512, 18.124], [3.543, 0.276, 18.325], [8.668, 0.346, 18.767], [7.06, 9.141, 23.526], [7.172, 0.399, 20.189], [3.278, 2.146, 22.14], [5.806, 9.14, 21.942], [9.64, 3.895, 22.418], [0.512, 0.394, 23.893], [7.201, 7.256, 19.921], [8.528, 9.144, 22.132], [4.697, 3.863, 20.296], [2.109, 5.622, 18.2], [4.39, 7.398, 22.43], [5.436, 7.94, 15.113], [8.207, 7.393, 23.949], [2.952, 3.895, 23.952], [4.61, 7.526, 20.333], [5.764, 3.897, 23.901], [7.168, 10.301, 15.486], [8.205, 3.895, 23.944], [1.803, 9.144, 23.526], [2.087, 3.992, 20.113], [0.51, 7.395, 23.893], [2.904, 7.162, 16.486], [10.324, 6.287, 17.871], [3.44, 3.996, 18.563], [6.096, 3.49, 16.796], [0.828, 2.418, 19.942], [0.554, 5.639, 21.936], [4.966, 1.968, 15.107], [1.804, 5.643, 23.524], [7.059, 5.645, 23.526], [9.87, 7.374, 20.217], [4.609, 0.102, 20.022], [7.175, 3.645, 19.893], [9.641, 0.396, 22.42], [3.276, 9.147, 22.14], [2.952, 0.396, 23.955], [3.276, 5.646, 22.138], [0.551, 2.143, 21.938], [8.207, 0.394, 23.947], [4.392, 0.396, 22.431], [4.313, 2.174, 18.437], [8.634, 7.396, 18.42], [0.905, 9.208, 19.788], [6.082, 9.01, 19.868], [4.392, 3.897, 22.429], [1.92, 7.381, 20.046], [7.703, 4.578, 16.374], [9.402, 4.558, 13.71], [0.553, 9.14, 21.938], [8.524, 2.144, 22.132], [1.805, 2.144, 23.524], [2.95, 7.395, 23.953], [0.682, 5.704, 19.801], [3.479, 4.181, 16.253], [9.809, 2.138, 18.585], [4.864, 3.854, 15.173], [1.616, 2.917, 17.895], [7.493, 9.23, 18.316], [8.664, 3.214, 13.902], [7.135, 1.559, 17.955], [1.286, 6.39, 16.404], [6.294, 8.804, 16.436], [9.72, 3.812, 16.384], [0.921, 3.041, 13.322], [4.737, 5.597, 18.454], [0.213, 9.898, 15.967], [4.584, 3.801, 13.228], [10.047, 9.214, 18.244], [6.467, 1.42, 16.151], [0.145, 2.307, 16.916], [9.026, 2.134, 12.705], [10.463, 10.239, 14.309], [6.201, 5.368, 15.237], [5.847, 6.634, 14.389], [7.697, 2.804, 15.025], [10.04, 4.033, 20.315], [9.405, 0.724, 16.643], [9.951, 0.3, 20.341]]}, "structure_after_r2SCAN": {"cell_angstrom": [10.5, 10.5, 29.0], "elements": "O O Si O O O O O O O Si O O O Si Si O O Si Si O O Si Si O O Si O Si Si O Si Si Si Si Si O Si Si O Si O Si O O O O O Si O O O O O O Si O O O O O O O Si O O Si O O O O O O Hf Hf Hf O O O Hf O O O O O Hf O O O Hf Hf Hf O O O Hf O O O O O Hf O O O O O O O Hf O O O O Hf O Hf O O Hf Hf O O O Hf O O O O O Hf O Hf Hf Hf Hf O Hf O O O Hf O Hf O O Nb O O Be O Nb Nb O O O Nb O O Nb Nb O O O Be O O O O", "tags": "1010001011010010111101101000001110001111111110101111000010000010000101112211222121112211111212222121121221212212111112122111222222211112111222211111111111111111111111111", "positions_angstrom": [[8.393, 8.801, 9.873], [10.096, 2.97, 5.969], [1.048, 9.715, 11.085], [10.276, 7.886, 8.092], [8.275, 9.634, 7.449], [0.673, 5.413, 7.21], [8.246, 4.568, 10.375], [6.567, 9.819, 5.304], [1.076, 6.233, 9.645], [0.885, 0.708, 11.719], [7.968, 6.648, 6.318], [5.972, 6.154, 12.934], [10.433, 0.871, 7.513], [6.603, 4.826, 8.31], [6.299, 7.231, 11.835], [10.237, 1.318, 5.959], [1.74, 4.987, 14.734], [5.89, -0.252, 16.77], [7.951, 1.444, 11.587], [2.056, 5.506, 10.719], [8.426, 7.992, 5.462], [3.961, 2.189, 11.091], [5.233, 2.955, 11.792], [3.906, 7.888, 7.868], [3.265, 6.55, 11.012], [9.047, 0.356, 5.334], [1.273, 0.52, 8.344], [5.052, 3.951, 6.488], [8.095, 9.594, 5.836], [8.754, 8.41, 8.4], [5.685, 4.065, 10.706], [3.697, 8.111, 10.896], [3.222, 2.658, 9.7], [2.573, 0.771, 5.804], [4.541, 2.48, 6.939], [5.128, 10.182, 5.969], [2.477, 9.055, 11.44], [0.303, 2.154, 11.988], [8.691, 8.942, 11.44], [7.752, 7.906, 12.218], [6.733, 5.017, 9.925], [5.086, 8.33, 11.696], [0.823, 4.499, 13.497], [2.676, 4.164, 10.019], [1.254, 5.269, 12.124], [2.347, 10.496, 7.24], [6.514, 1.953, 12.032], [4.578, 6.407, 7.719], [9.192, 3.36, 9.87], [10.564, 3.14, 10.725], [6.468, 6.54, 10.362], [8.36, 1.96, 10.103], [7.896, 7.128, 7.887], [5.435, 1.147, 6.651], [3.135, 2.264, 6.143], [9.962, 4.317, 6.931], [8.144, -0.098, 11.834], [4.354, 2.448, 8.546], [2.32, 7.533, 7.629], [6.473, 6.124, 5.961], [8.878, 5.3, 6.208], [1.109, 0.936, 5.124], [4.01, 8.501, 9.351], [0.96, 6.769, 8.104], [9.624, 3.639, 8.378], [4.681, 8.892, 6.854], [5.628, 5.337, 7.111], [1.958, 1.76, 9.179], [3.78, 10.468, 5.045], [10.298, 8.81, 11.585], [5.84, 8.205, 18.041], [0.933, 9.919, 9.473], [6.699, 5.184, 21.869], [7.954, 1.682, 23.451], [7.088, 4.96, 19.724], [6.851, 1.706, 19.735], [9.422, 5.186, 22.056], [6.7, 1.682, 21.869], [6.662, -0.067, 23.826], [4.282, 6.837, 18.565], [6.66, 6.939, 23.825], [2.761, 0.179, 19.499], [1.981, 0.45, 15.935], [1.31, 7.602, 15.83], [1.407, 3.434, 23.817], [10.538, 6.934, 22.344], [3.22, 8.627, 18.21], [8.554, 7.144, 16.399], [8.467, 5.093, 18.01], [4.483, -0.275, 18.357], [9.492, -0.075, 18.707], [7.956, 8.681, 23.451], [8.028, -0.045, 20.123], [4.174, 1.685, 22.065], [6.702, 8.679, 21.867], [10.536, 3.434, 22.343], [1.408, -0.066, 23.818], [8.07, 6.823, 19.83], [9.424, 8.683, 22.057], [5.559, 3.426, 20.202], [2.923, 5.183, 18.143], [5.286, 6.937, 22.355], [6.202, 7.578, 15.153], [9.103, 6.932, 23.874], [3.848, 3.434, 23.877], [5.5, 7.048, 20.252], [6.66, 3.436, 23.826], [7.936, 9.939, 15.428], [9.101, 3.434, 23.869], [2.699, 8.683, 23.451], [2.94, 3.502, 20.011], [1.406, 6.934, 23.818], [3.757, 6.67, 16.41], [11.147, 5.855, 17.78], [4.262, 3.534, 18.467], [6.824, 3.156, 16.718], [1.67, 1.931, 19.837], [1.45, 5.178, 21.861], [5.703, 1.624, 15.032], [2.7, 5.182, 23.449], [7.955, 5.184, 23.45], [10.734, 6.936, 20.123], [5.486, -0.335, 20.055], [8.03, 3.231, 19.834], [10.537, -0.065, 22.345], [4.172, 8.687, 22.065], [3.848, -0.065, 23.88], [4.172, 5.186, 22.063], [1.447, 1.682, 21.863], [9.103, -0.067, 23.872], [5.288, -0.065, 22.356], [5.11, 1.685, 18.404], [9.463, 6.958, 18.31], [1.725, 8.742, 19.685], [6.957, 8.561, 19.826], [5.288, 3.436, 22.354], [2.781, 6.928, 19.978], [8.435, 4.272, 16.212], [9.727, 4.422, 13.895], [1.449, 8.679, 21.863], [9.42, 1.683, 22.057], [2.701, 1.684, 23.449], [3.846, 6.934, 23.878], [1.525, 5.238, 19.728], [4.152, 3.774, 16.243], [10.607, 1.679, 18.537], [5.504, 3.482, 15.118], [2.379, 2.432, 17.783], [8.296, 8.802, 18.214], [9.085, 3.005, 13.848], [7.888, 1.162, 17.911], [2.094, 5.997, 16.352], [7.128, 8.472, 16.394], [10.4, 3.367, 16.303], [1.121, 2.891, 13.158], [5.55, 5.165, 18.371], [0.771, 9.483, 15.79], [4.882, 3.525, 13.267], [10.835, 8.787, 18.138], [7.202, 1.078, 16.125], [0.868, 1.887, 16.809], [9.195, 2.093, 12.551], [10.731, 9.592, 14.182], [6.874, 4.97, 15.027], [6.367, 6.277, 14.349], [8.359, 2.394, 14.994], [10.91, 3.58, 20.235], [10.062, 0.325, 16.61], [10.821, -0.166, 20.256]]}, "run_times": ["melt and quench of 2 cells with the learned potential PET-MAD, 64 runs (169 atoms): 3,645 to 6,798 s each on 4 vCPUs (AMD EPYC).", "r²SCAN relaxation, 128 runs (169 atoms): 113 to 1,267 s each on 16 vCPUs (AMD EPYC, Intel Xeon).", "HSE06 single point, 4 runs (169 atoms): 490 to 841 s each on 16 vCPUs (AMD EPYC, Intel Xeon)."]}